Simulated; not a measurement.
{"formula": "MnRuRhSi", "space_group": "F-43m", "property": "relaxed structure and formation energy", "method": {"name": "r²SCAN", "program": "dft", "known_error": "On magnetic metals in our tests, it missed measured formation enthalpies by 0.08 eV per atom and volumes by 2% on average. Its competing phases and elements may have used any of our builds. Put on one zero, their energies agreed within 0.13 meV per atom in nine of ten, but about one magnetic run in fifty ended in another state."}, "notes": ["A learned potential took the relaxation's first steps, and DFT finished it. No distortion of lower symmetry was looked for, except any that an order of spins or orbitals brings, so the crystal may be unstable against one.", "The hull is built from a list of measured and predicted phases of these elements, in the same method. Most of those were relaxed by a learned potential and then loosely by DFT, which in a few left the potential's cell as it was.", "In our tests the cohesive energies of 22 transition metals missed by 0.4 eV per atom on average, and a compound carries its elements' errors in proportion.", "The states at the Fermi level are averaged over about 0.1 eV.", "Our list of phases has no other structure of this formula, so none was compared.", "r²SCAN can give a metal moments that are too large, or that the real one lacks, and can choose the wrong order."], "caution": "Some of these results are doubtful; see the notes after them.", "structure": {"cell": {"a": 5.918}, "sites": [["Mn", "4a", 0, 0, 0], ["Ru", "4c", 0.25, 0.25, 0.25], ["Rh", "4d", 0.75, 0.75, 0.75], ["Si", "4b", 0.5, 0.5, 0.5]], "relaxed_in": "r²SCAN", "before_relaxation": {"source": "a calculated one from the Alexandria database", "space_group": "F-43m", "cell": {"a": 5.953}, "sites": [["Mn", "4a", 0, 0, 0], ["Ru", "4c", 0.25, 0.25, 0.25], ["Rh", "4d", 0.75, 0.75, 0.75], ["Si", "4b", 0.5, 0.5, 0.5]]}}, "values": {"formation_energy_eV_per_atom": -0.642, "energy_above_hull_meV_per_atom": 15, "cohesive_energy_eV_per_atom": 5.55, "band_gap_eV": 0.0, "states_at_fermi_level_per_eV_per_atom": 0.34, "unenhanced_sommerfeld_coefficient_mJ_per_K2_per_mol_of_atoms": 0.81, "density_g_per_cm3": 9.2, "volume_Å3_per_atom": 12.95, "magnetic_order": "antiferromagnetic", "kind_of_order_is_decided_in_this_method": true, "net_moment_μB_per_formula_unit": 0.0, "dimensions_of_bonding": 3, "is_polar": false, "nearest_neighbours_Å": {"Mn–Rh": 2.56, "Mn–Ru": 2.56, "Ru–Si": 2.56}, "neighbours": {"Mn": "4 Rh at 2.56 Å, 4 Ru at 2.56 Å and 6 Si at 2.96 Å", "Ru": "4 Mn at 2.56 Å, 4 Si at 2.56 Å and 6 Rh at 2.96 Å", "Rh": "4 Mn at 2.56 Å, 4 Si at 2.56 Å and 6 Ru at 2.96 Å", "Si": "4 Ru at 2.56 Å, 4 Rh at 2.56 Å and 6 Mn at 2.96 Å"}, "lowest_mixture_of_other_formulas": [{"formula": "Rh2MnSi", "space_group": "Fm-3m", "share_of_atoms": 0.5, "formation_energy_eV_per_atom": -0.743, "structure_is_from": "the Materials Project"}, {"formula": "Ru2MnSi", "space_group": "Fm-3m", "share_of_atoms": 0.5, "formation_energy_eV_per_atom": -0.57, "structure_is_from": "the Materials Project"}], "energy_above_that_mixture_meV_per_atom": 15}, "notes_on_the_results": {"notes": ["The formation energy is relative to antiferromagnetic δ-Mn (lower in r²SCAN than its usual form), hcp Ru, fcc Rh and diamond Si.", "The relaxed crystal is itself among the listed phases, one from Alexandria.", "In its magnetic order, a distortion strains the crystal by up to 0.3% and shifts atoms by up to 0.04 Å, which is averaged out in the structure that is given."]}, "run_times": {"relaxation_and_ground_state": ["r²SCAN single point, 5 runs (spin-polarised): from 8 s (4 atoms, 6×6×6 k-mesh) to 22 s (8 atoms, 512 k-points, light settings) on 4 vCPUs (AMD EPYC), summing to 67 s.", "r²SCAN single point, 6 runs (spin-polarised): from 10 s (16 atoms, 256 k-points, light settings) to 32 s (16 atoms, 1,024 k-points) on 16 vCPUs (AMD EPYC), summing to 1.8 min.", "r²SCAN relaxation (4 atoms, 9×9×9 k-mesh, spin-polarised, 4 steps): 14 s on 4 vCPUs (AMD EPYC).", "r²SCAN relaxation, 3 runs (spin-polarised): from 6 s (4 atoms, 16×16×16 k-mesh, 2 steps) to 17 s (16 atoms, 196 k-points, 5 steps) on 16 vCPUs (AMD EPYC), summing to 33 s.", "r²SCAN single point with band energies (16 atoms, 1,024 k-points, bands at 111 k-points, spin-polarised): 49 s on 16 vCPUs (AMD EPYC).", "Together these used 55 vCPU-minutes."]}}